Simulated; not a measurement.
{"formula": "Rb4GeWSe6", "space_group": "P1", "property": "electric field gradients and quadrupole couplings", "method": {"name": "r²SCAN+rVV10", "program": "dft", "known_error": "In our tests on 74 crystals, 83 quadrupole couplings of various elements lay typically 10% from the measured ones, and within 25% four times in five, though small ones can be far off."}, "notes": ["The gradients are for atoms at rest. Vzz is the tensor's principal value of largest size. A coupling is the size of eQVzz/h, for the isotope's tabulated quadrupole moment Q (Stone, IAEA, INDC(NDS)-0833, 2021). A site's number counts its element's sites in the structure's order.", "Spin–orbit coupling is left out, which can move the gradients at and beside W. In our tests it moved some heavy elements' by next to nothing, and Bi's in Bi₂Se₃ by over half.", "We haven't compared a gradient at W with measurement, so the known error doesn't cover it.", "The remaining notes are on the crystal's structure and ground state.", "The gap in r²SCAN+rVV10 is typically 20 to 30% too narrow, by our tests."], "caution": "Some of these results are doubtful; see the notes after them.", "values": {"sites": {"Rb1": {"Vzz_1e21_V_per_m2": 3.76, "asymmetry": 0.29, "Vzz_axis": "at 57° to its shortest bond (to Se)", "isotope": "87Rb", "quadrupole_coupling_size_MHz": 12.1, "highest_NQR_line_MHz": 6.16}, "Rb2": {"Vzz_1e21_V_per_m2": 2.45, "asymmetry": 0.72, "Vzz_axis": "at 53° to its shortest bond (to Se)", "isotope": "87Rb", "quadrupole_coupling_size_MHz": 7.91, "highest_NQR_line_MHz": 4.28}, "Rb3": {"Vzz_1e21_V_per_m2": -2.76, "asymmetry": 0.56, "Vzz_axis": "towards a neighbouring Se", "isotope": "87Rb", "quadrupole_coupling_size_MHz": 8.89, "highest_NQR_line_MHz": 4.68}, "Rb4": {"Vzz_1e21_V_per_m2": 3.3, "asymmetry": 0.46, "Vzz_axis": "at 52° to its shortest bond (to Se)", "isotope": "87Rb", "quadrupole_coupling_size_MHz": 10.7, "highest_NQR_line_MHz": 5.52}, "Ge": {"Vzz_1e21_V_per_m2": 12.4, "asymmetry": 0.15, "isotope": "73Ge", "quadrupole_coupling_size_MHz": 58.6, "highest_NQR_line_MHz": 9.74}, "W": {"Vzz_1e21_V_per_m2": -25.8, "asymmetry": 0.24}, "Se1": {"Vzz_1e21_V_per_m2": 27.3, "asymmetry": 0.38}, "Se2": {"Vzz_1e21_V_per_m2": 19.0, "asymmetry": 0.18}, "Se3": {"Vzz_1e21_V_per_m2": 29.0, "asymmetry": 0.34}, "Se4": {"Vzz_1e21_V_per_m2": 3.03, "asymmetry": 0.76}, "Se5": {"Vzz_1e21_V_per_m2": 20.2, "asymmetry": 0.18}, "Se6": {"Vzz_1e21_V_per_m2": -3.07, "asymmetry": 0.97}}}, "structure": {"cell": {"a": 7.004, "b": 7.443, "c": 9.235, "alpha": 71.07, "beta": 70.51, "gamma": 66.81}, "sites": [["Rb", "1a", 0, 0, 0], ["Rb", "1a", 0.1954, 0.3645, 0.2709], ["Rb", "1a", 0.4221, 0.7223, 0.4717], ["Rb", "1a", 0.7371, 0.6599, 0.8295], ["Ge", "1a", 0.4534, 0.2395, 0.8426], ["W", "1a", 0.7305, 0.1214, 0.4473], ["Se", "1a", 0.2512, 0.5679, 0.8776], ["Se", "1a", 0.3882, 0.1442, 0.6197], ["Se", "1a", 0.4689, -0.0106, 0.0758], ["Se", "1a", 0.7134, 0.3735, 0.2191], ["Se", "1a", 0.8177, 0.2071, 0.6384], ["Se", "1a", 0.9223, 0.7948, 0.4142]], "relaxed_in": "r²SCAN+rVV10", "starting_structure": "a calculated one from the Open Quantum Materials Database"}, "ground_state": {"method": "r²SCAN+rVV10", "program": "dft", "energy_above_hull_meV_per_atom": 76, "magnetic_order": "none"}, "notes_on_the_results": {"notes": ["Where the asymmetry is near 1, Vzz's sign and axis say little."]}, "run_times": {"this_property": ["r²SCAN+rVV10 single point with electric field gradients (12 atoms, 112 k-points): 28 s on 16 vCPUs (Intel Xeon)."]}}